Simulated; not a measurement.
{"formula": "Sr2Pd4InSn3", "space_group": "P-4m2", "property": "electric field gradients and quadrupole couplings", "method": {"name": "r²SCAN", "program": "our DFT code", "known_error": "In our tests on 74 crystals, 83 quadrupole couplings of various elements lay typically 10% from the measured ones, and within 25% four times in five, though small ones can be far off."}, "notes": ["The gradients are for atoms at rest. Vzz is the tensor's principal value of largest size. A coupling is the size of eQVzz/h, for the isotope's tabulated quadrupole moment Q (Stone, IAEA, INDC(NDS)-0833, 2021). A site's number counts its element's sites in the structure's order.", "Spin–orbit coupling is left out, which can move the gradients at and beside In and Sn. In our tests it moved some heavy elements' by next to nothing, and Bi's in Bi₂Se₃ by over half."], "caution": "Some of these results are doubtful; see the notes after them.", "values": {"sites": {"Sr": {"Vzz_1e21_V_per_m2": 1.01, "asymmetry": 0.22, "isotope": "87Sr", "quadrupole_coupling_size_MHz": 7.46, "highest_NQR_line_MHz": 1.24}, "Pd1": {"Vzz_1e21_V_per_m2": 3.64, "asymmetry": 0.0, "isotope": "105Pd", "quadrupole_coupling_size_MHz": 58.1, "highest_NQR_line_MHz": 17.4}, "Pd2": {"Vzz_1e21_V_per_m2": 3.91, "asymmetry": 0.0, "isotope": "105Pd", "quadrupole_coupling_size_MHz": 62.3, "highest_NQR_line_MHz": 18.7}, "Pd3": {"Vzz_1e21_V_per_m2": 3.5, "asymmetry": 0.21, "isotope": "105Pd", "quadrupole_coupling_size_MHz": 55.8, "highest_NQR_line_MHz": 16.6}, "In": {"Vzz_1e21_V_per_m2": -2.59, "asymmetry": 0.0, "Vzz_axis": "along c", "isotope": "115In", "quadrupole_coupling_size_MHz": 48.4, "highest_NQR_line_MHz": 8.07}, "Sn1": {"Vzz_1e21_V_per_m2": -9.13, "asymmetry": 0.0}, "Sn2": {"Vzz_1e21_V_per_m2": null}}}, "structure": {"cell": {"a": 4.644, "c": 10.786}, "sites": [["Sr", "2g", 0, 0.5, 0.2437], ["Pd", "1a", 0, 0, 0], ["Pd", "1b", 0.5, 0.5, 0], ["Pd", "2g", 0, 0.5, 0.6321], ["In", "1c", 0.5, 0.5, 0.5], ["Sn", "1d", 0, 0, 0.5], ["Sn", "2g", 0, 0.5, 0.8784]], "relaxed_in": "r²SCAN", "starting_structure": "a calculated one from the Alexandria database"}, "ground_state": {"method": "r²SCAN", "program": "our DFT code", "energy_above_hull_meV_per_atom": 0, "magnetic_order": "none"}, "notes_on_the_results": {"notes": ["In 10²¹ V/m², Vzz comes out as +0.35 (asymmetry 0.30) at Sn2. That isn't given as a value, since it changes much with the k-points.", "By Löwdin's projections, In's p orbital along the axis of Vzz holds 0.77 electrons, and the two across it 0.66 each on average. These counts move charge from anions to cations, so they compare only between sites with like neighbours, and to about 0.03 electron. In our tests an imbalance of under 0.2 electron followed the gradient poorly.", "The gradient at Pd1, Pd2 and Pd3 is what is left of large parts that cancel. In our repeats of gradients over 0.3 × 10²¹ V/m² that passed our other checks, our DFT code's and VASP's sizes differed by over a quarter at 3 of 36 sites of Pd and 12 of 55 of Pt.", "At Sr, Pd1, Pd2, Pd3 and Sn1, a coarser mesh of k-points may change the gradient by up to a quarter, or by 0.04 × 10²¹ V/m² where it is small."]}, "run_times": {"this_property": ["Our DFT code, r²SCAN single point with electric field gradients (10 atoms, 1,620 k-points): 29 s on 16 vCPUs (AMD EPYC).", "Our DFT code, r²SCAN single point with electric field gradients (10 atoms, 784 k-points): 57 s on 4 vCPUs (AMD EPYC).", "Our DFT code, r²SCAN single point (10 atoms, 384 k-points): 42 s on 4 vCPUs (AMD EPYC).", "Together these used 14 vCPU-minutes."]}}